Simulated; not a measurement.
{"material": "AlN with C on 2.08% of the anion sites and O on 2.08% of the anion sites, stress-free", "series": ["Wurtzites with 1 C on anion sites and 1 O on anion sites, in a cell of 48 formula units, stress-free: the host changes", "AlN with n C on anion sites and n O on anion sites, in a cell of 48 formula units, stress-free: the number n changes"], "method": "Plane-wave PAW DFT in our DFT code, with static nuclei, in a neutral periodic cell of 48 formula units, Al48CN46O. Structures were searched with the learned potential PET-MAD, which also proposed the steps, and relaxed on r²SCAN+rVV10's forces at the k-point (¼, ¼, ¼). Values in r²SCAN, PBEsol and LDA are each relaxed again in that functional, on its own lattice, and HSE06's are single points on the r²SCAN+rVV10 structures. Energies, gaps and charges are taken on four k-points that include Γ, after a search for lower electronic states, which also tries spin in the main method, and in the others if the gap is narrow. A gap is between the last filled and the first empty level there, a defect's included. The smooth cutoff is centred at 570 eV, or 510 eV in HSE06. The cell's size and c/a are free, and it keeps its hexagonal or cubic shape. VASP 6.6.1 repeated the r²SCAN+rVV10 points at (¼, ¼, ¼) and 600 eV. Coordinations are Hoppe's effective ones, with their weighted bond lengths. PET-MAD tried each compensating vacancy or guest anion on each site in turn, separately in each stress-free phase. The layered structure is the wurtzite's own cell, relaxed with each column's mean buckling held at zero, so it needn't be a minimum. Two cells' levels are lined up by the mean electrostatic potential at their N atoms. There is no vibrational, surface or interface energy.", "known_errors": ["The checks against measurements give mean differences, for r²SCAN+rVV10 unless another method is named. Our marks were set beforehand. A value's is in brackets, and changes between compositions or stresses have to be within 50% of their size, with 80% going the right way.", "The lattice constant a, against AlScN and GaScN films: 0.8% off on 13 values (mark 1%); the changes are 31% off; 9 of 9 go the right way. This met our marks.", "The ratio c/a, against AlScN, AlBN, GaScN and ZnMgO films: 0.9% off on 20 values (mark 1.5%); the changes are 33% off; 12 of 12 go the right way. This met our marks.", "The HSE06 gap, against AlScN, AlBN, AlYN and ZnMgO films: 12% off on 13 values (mark 10%); the changes are 39% off; 7 of 8 go the right way. This missed our marks.", "The dopant's share past which rock salt is lower than wurtzite, against where it first appears in films: 33% off on 4 values (mark 25%). This missed our marks. It's 49% against 35 to 40% in AlScN, 37% against 58% in ZnMgO, and 19% against 30% in AlCrN.", "Other dopants weren't checked, nor the effects of vacancies or strain.", "VASP's r²SCAN+rVV10 differs by 1% on 7 energies (of 339 meV per formula unit on average).", "In undoped crystals, on 33 energies (of 350 meV per formula unit on average), the differences from the RPA are 3% for r²SCAN+rVV10, 5% for r²SCAN, 9% for PBEsol, 6% for LDA and 4% for HSE06.", "A doped cell's stress-free phases are searched twice, the second time harder. So a lower form may remain.", "Another quasi-random arrangement of the dopants changed 36 energies between phases by 5% on average, and 27 meV per formula unit at most."], "energy_over_the_wurtzite_phase_meV_per_formula_unit": {"layered hexagonal (held flat)": {"r²SCAN+rVV10": 208.9, "r²SCAN": 219.0, "PBEsol": 176.5, "LDA": 173.1, "HSE06": 208.0, "r²SCAN+rVV10 in VASP": 204.3, "methods_agree_on_the_sign": "yes"}, "rock salt": {"r²SCAN+rVV10": 296.6, "r²SCAN": 338.1, "PBEsol": 204.3, "LDA": 189.7, "HSE06": 286.9, "r²SCAN+rVV10 in VASP": 285.7, "methods_agree_on_the_sign": "yes"}, "zinc blende": {"r²SCAN+rVV10": 49.6, "r²SCAN": 50.4, "PBEsol": 45.7, "LDA": 46.1, "HSE06": 54.5, "r²SCAN+rVV10 in VASP": 50.0, "methods_agree_on_the_sign": "yes"}}, "lowest_of_these": {"r²SCAN+rVV10": "wurtzite", "r²SCAN": "wurtzite", "PBEsol": "wurtzite", "LDA": "wurtzite", "HSE06": "wurtzite", "r²SCAN+rVV10 in VASP": "wurtzite"}, "changes": {"from": "AlN, stress-free", "the layered hexagonal (held flat) phase's energy over the wurtzite phase's, in meV per formula unit": {"r²SCAN+rVV10": -8.5, "r²SCAN": -8.4, "PBEsol": -8.2, "LDA": -8.1, "HSE06": -7.9, "methods_agree_on_the_sign": "yes"}, "the rock salt phase's energy over the wurtzite phase's, in meV per formula unit": {"r²SCAN+rVV10": -4.3, "r²SCAN": -4.1, "PBEsol": -4.4, "LDA": -4.3, "HSE06": -3.5, "methods_agree_on_the_sign": "yes"}, "the zinc blende phase's energy over the wurtzite phase's, in meV per formula unit": {"r²SCAN+rVV10": 1.7, "r²SCAN": 2.1, "PBEsol": 1.2, "LDA": 1.0, "HSE06": 2.2, "methods_agree_on_the_sign": "too close to tell"}, "the wurtzite phase's gap, in eV": {"r²SCAN+rVV10": -0.54, "r²SCAN": -0.53, "PBEsol": -0.47, "LDA": -0.52, "HSE06": -0.57, "methods_agree_on_the_sign": "yes"}, "the wurtzite phase's last filled and first empty levels, in eV": {"HSE06": [0.5, -0.08]}}, "phases": {"wurtzite": {"search": "PET-MAD relaxed 171 starts, of which 171 kept this phase, and r²SCAN+rVV10 refined 9.", "r²SCAN+rVV10": {"a_A": 3.109, "c_A": 4.976, "c_over_a": 1.6, "mean_u": 0.3859, "least_and_most_buckling_of_a_column_A": [0.1, 0.59], "volume_per_cation_site_A3": 20.83, "by_element": {"Al": {"coordination": 4.0, "bond_A": 1.89, "bader_charge_e": 2.5}, "N": {"coordination": 4.0, "bond_A": 1.889, "bader_charge_e": -2.5}, "C": {"coordination": 4.7, "bond_A": 1.96, "bader_charge_e": -3.16}, "O": {"coordination": 3.0, "bond_A": 1.856, "bader_charge_e": -1.76}}}, "r²SCAN": {"a_A": 3.113, "c_A": 4.983}, "PBEsol": {"a_A": 3.119, "c_A": 4.985}, "LDA": {"a_A": 3.094, "c_A": 4.946}, "gap_eV": {"r²SCAN+rVV10": 4.35, "r²SCAN": 4.37, "PBEsol": 3.64, "LDA": 3.9, "HSE06": 5.06}, "lowest_sites_found": [{"what": "C", "bonded_sites": ["Al", "Al", "Al", "Al"]}, {"what": "O", "bonded_sites": ["Al", "Al", "Al", "Al"]}]}, "layered hexagonal (held flat)": {"r²SCAN+rVV10": {"a_A": 3.288, "c_A": 4.155, "c_over_a": 1.264, "mean_u": 0.5, "least_and_most_buckling_of_a_column_A": [0.0, 0.0], "volume_per_cation_site_A3": 19.45, "by_element": {"Al": {"coordination": 4.7, "bond_A": 1.944, "bader_charge_e": 2.53}, "N": {"coordination": 4.7, "bond_A": 1.944, "bader_charge_e": -2.53}, "C": {"coordination": 5.0, "bond_A": 1.922, "bader_charge_e": -3.2}, "O": {"coordination": 4.3, "bond_A": 1.99, "bader_charge_e": -1.8}}}, "r²SCAN": {"a_A": 3.291, "c_A": 4.162}, "PBEsol": {"a_A": 3.3, "c_A": 4.164}, "LDA": {"a_A": 3.275, "c_A": 4.123}, "gap_eV": {"r²SCAN+rVV10": 3.87, "r²SCAN": 3.89, "PBEsol": 3.18, "LDA": 3.45, "HSE06": 4.6}, "last_filled_and_first_empty_levels'_shifts_from_the_wurtzite_phase_eV": {"HSE06": [0.79, 0.33]}}, "rock salt": {"search": "PET-MAD relaxed 171 starts, of which 171 kept this phase, and r²SCAN+rVV10 refined 5.", "r²SCAN+rVV10": {"a_A": 4.039, "volume_per_cation_site_A3": 16.48, "by_element": {"Al": {"coordination": 6.0, "bond_A": 2.019, "bader_charge_e": 2.54}, "N": {"coordination": 6.0, "bond_A": 2.018, "bader_charge_e": -2.55}, "C": {"coordination": 6.0, "bond_A": 1.993, "bader_charge_e": -3.21}, "O": {"coordination": 5.9, "bond_A": 2.078, "bader_charge_e": -1.81}}}, "r²SCAN": {"a_A": 4.044}, "PBEsol": {"a_A": 4.051}, "LDA": {"a_A": 4.016}, "gap_eV": {"r²SCAN+rVV10": 5.2, "r²SCAN": 5.19, "PBEsol": 4.25, "LDA": 4.39, "HSE06": 5.78}, "last_filled_and_first_empty_levels'_shifts_from_the_wurtzite_phase_eV": {"HSE06": [0.6, 1.33]}, "lowest_sites_found": [{"what": "C", "bonded_sites": ["Al", "Al", "Al", "Al", "Al", "Al"]}, {"what": "O", "bonded_sites": ["Al", "Al", "Al", "Al", "Al", "Al"]}]}, "zinc blende": {"search": "PET-MAD relaxed 171 starts, of which 171 kept this phase, and r²SCAN+rVV10 refined 6.", "r²SCAN+rVV10": {"a_A": 4.37, "volume_per_cation_site_A3": 20.86, "by_element": {"Al": {"coordination": 4.0, "bond_A": 1.892, "bader_charge_e": 2.49}, "N": {"coordination": 4.0, "bond_A": 1.891, "bader_charge_e": -2.49}, "C": {"coordination": 4.0, "bond_A": 1.891, "bader_charge_e": -3.07}, "O": {"coordination": 4.0, "bond_A": 1.953, "bader_charge_e": -1.8}}}, "r²SCAN": {"a_A": 4.375}, "PBEsol": {"a_A": 4.381}, "LDA": {"a_A": 4.347}, "gap_eV": {"r²SCAN+rVV10": 2.92, "r²SCAN": 2.97, "PBEsol": 2.32, "LDA": 2.33, "HSE06": 3.52}, "last_filled_and_first_empty_levels'_shifts_from_the_wurtzite_phase_eV": {"HSE06": [0.27, -1.26]}, "lowest_sites_found": [{"what": "C", "bonded_sites": ["Al", "Al", "Al", "Al"]}, {"what": "O", "bonded_sites": ["Al", "Al", "Al", "Al"]}]}}, "r²SCAN+rVV10_structure_of_the_wurtzite_phase": {"cell_A": [[9.328, 0.0, 0.0], [0.0, 10.771, 0.0], [0.0, 0.0, 9.951]], "fractional_positions": {"Al": "0.0007 0.0001 0.0009; 0.1667 0.2500 0.0021; 0.9994 0.1664 0.2508; 0.1667 0.4157 0.2514; 0.9997 0.0002 0.5020; 0.1667 0.2496 0.5005; 0.0004 0.1670 0.7520; 0.1667 0.4166 0.7514; 0.0003 0.5000 0.0012; 0.1667 0.7500 0.0013; 0.0014 0.6651 0.2519; 0.1667 0.9166 0.2522; 0.0004 0.4998 0.5016; 0.1667 0.7501 0.5013; 0.0000 0.6668 0.7512; 0.1667 0.9166 0.7511; 0.3327 0.0000 0.0009; 0.4995 0.2507 0.0011; 0.3339 0.1664 0.2508; 0.4989 0.4187 0.2517; 0.3336 0.0002 0.5020; 0.4999 0.2502 0.5018; 0.3329 0.1670 0.7520; 0.5002 0.4166 0.7513; 0.3331 0.5000 0.0012; 0.4997 0.7492 0.0010; 0.3319 0.6651 0.2519; 0.4915 0.9120 0.2474; 0.3329 0.4998 0.5016; 0.5000 0.7498 0.5019; 0.3333 0.6668 0.7512; 0.4992 0.9163 0.7535; 0.6667 0.0000 0.0115; 0.8339 0.2507 0.0011; 0.6667 0.1760 0.2473; 0.8345 0.4187 0.2517; 0.6667 0.0002 0.4286; 0.8335 0.2502 0.5018; 0.6667 0.1674 0.7535; 0.8331 0.4166 0.7513; 0.6667 0.4999 0.0018; 0.8337 0.7492 0.0010; 0.6667 0.6673 0.2509; 0.8419 0.9120 0.2474; 0.6667 0.5002 0.5008; 0.8334 0.7498 0.5019; 0.6667 0.6661 0.7519; 0.8341 0.9163 0.7535", "N": "0.0040 0.0001 0.1908; 0.1667 0.2495 0.1926; 0.9995 0.1665 0.4422; 0.1667 0.4162 0.4424; 0.9984 0.0004 0.6930; 0.1667 0.2499 0.6918; 0.0003 0.1668 0.9422; 0.1667 0.4164 0.9420; 0.0014 0.4998 0.1920; 0.1667 0.7500 0.1926; 0.0003 0.6662 0.4430; 0.1667 0.9171 0.4435; 0.9998 0.4999 0.6924; 0.1667 0.7502 0.6920; 0.0005 0.6665 0.9415; 0.1667 0.9163 0.9410; 0.3294 0.0000 0.1908; 0.4973 0.2542 0.1910; 0.3338 0.1665 0.4421; 0.4995 0.4172 0.4429; 0.3350 0.0004 0.6930; 0.5006 0.2485 0.6929; 0.3331 0.1668 0.9422; 0.5000 0.4171 0.9416; 0.3319 0.4998 0.1920; 0.4974 0.7458 0.1910; 0.3330 0.6662 0.4430; 0.4947 0.9139 0.4422; 0.3335 0.4999 0.6924; 0.5012 0.7512 0.6930; 0.3329 0.6665 0.9415; 0.5003 0.9167 0.9431; 0.8361 0.2542 0.1910; 0.6667 0.1723 0.4421; 0.8338 0.4172 0.4429; 0.8327 0.2485 0.6930; 0.6667 0.1665 0.9432; 0.8333 0.4171 0.9416; 0.6667 0.5004 0.1927; 0.8360 0.7458 0.1910; 0.6667 0.6671 0.4422; 0.8386 0.9139 0.4422; 0.6667 0.4999 0.6919; 0.8321 0.7512 0.6930; 0.6667 0.6663 0.9422; 0.8330 0.9167 0.9431", "C": "0.6667 0.0002 0.2106", "O": "0.6667 0.0000 0.7094"}}, "run_times": ["one phase's search with PET-MAD, and its r²SCAN+rVV10 relaxations in our DFT code, 6 runs (96 atoms): 286 to 1,073 s each on 8 vCPUs (AMD EPYC, AMD EPYC 9755, Intel Xeon).", "one route's r²SCAN+rVV10 relaxations and elastic bands in our DFT code, with starts and steps from PET-MAD (96 atoms): 783 s on 8 vCPUs (AMD EPYC 9755).", "r²SCAN+rVV10 single points in our DFT code, with a search for lower electronic states and Bader charges (96 atoms): 472 s on 8 vCPUs (AMD EPYC 9755).", "the phases, bands and saddle relaxed again in r²SCAN, in our DFT code, with steps from PET-MAD (96 atoms): 279 s on 8 vCPUs (AMD EPYC 9755).", "r²SCAN single points in our DFT code, with a search for lower electronic states (96 atoms): 75 s on 8 vCPUs (AMD EPYC 9755).", "the phases, bands and saddle relaxed again in PBEsol, in our DFT code, with steps from PET-MAD (96 atoms): 244 s on 8 vCPUs (AMD EPYC 9755).", "PBEsol single points in our DFT code, with a search for lower electronic states (96 atoms): 81 s on 8 vCPUs (AMD EPYC 9755).", "the phases, bands and saddle relaxed again in LDA, in our DFT code, with steps from PET-MAD (96 atoms): 208 s on 8 vCPUs (AMD EPYC 9755).", "LDA single points in our DFT code, with a search for lower electronic states (96 atoms): 47 s on 8 vCPUs (AMD EPYC 9755).", "HSE06 single points in our DFT code, with a search for lower electronic states (96 atoms): 30 s on one H100."]}